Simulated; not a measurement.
{"material": "amorphous Zr₂Al₂O₇", "defect": "holes trapped by the film itself, singly and as a closed-shell pair", "method": "These results are calculated by density functional theory, in the hybrid HSE06 unless a key names another functional. The film is modelled by 6 periodic cells, with no surface, which were chosen from 8 for a low energy and a wide gap. First the learned potential PET-MAD-S 1.6 quenched them from the melt at about 60 K/ps, with springs to keep hot anions from pairing. r²SCAN then aged each by keeping whichever of over 100 local disturbances lowered it, and r²SCAN+rVV10 relaxed it to zero stress. Plain r²SCAN then relaxed its atoms once more. Each site is one cell, with the deepest trap that was found in it at each charge. A pair can lie elsewhere than a single carrier, or switch several bonds, so U needn't be one trap's. Our plane-wave PAW DFT code relaxed each charge at fixed volume and spin, first in r²SCAN (500 eV) from distorted starts and from the neighbouring charges' structures, and then in HSE06 (450 eV) from the best of those, at Γ. Spin–orbit coupling and zero-point motion are left out. Charged cells have Kumagai and Oba's correction, and vertical levels that of Gake et al., both in our own code, with the film's dielectric constants from perturbation theory in r²SCAN, at Γ in one to three of its cells.", "known_error": "In our tests, mostly on vacancies, H and main-group guests in oxides and nitrides, a site's thermodynamic level in HSE06 moved by 0.05 eV in VASP at the same structures (root mean square), by 0.2 in a cell four times as large, and by 0.2 with 60% more starts, which moved a mean of six sites by 0.1. Most hardly moved, and a few by 1 eV or more. Those starts moved HSE06's vertical levels by 0.4 eV, and formation energies in both HSE06 and r²SCAN by 0.2, apart from two sites in Si₃N₄. Where we compared them, HSE06's gaps of such cells lay from about 1.5 eV under measured ones (SiO₂ and AlN) to about 1 over (Nb₂O₅), so whether a level near an edge is in a real film's gap isn't settled.", "check_against_measurements": "In HSE06, eleven vertical levels in amorphous oxides were 0.9 eV from measured absorption, photoemission and detrapping energies (root mean square), which misses our bar of 0.6, though an absorption also has the attraction that these leave out. The error in a change was 1.2 eV, against 2.1 for predicting none. HSE06's thermodynamic levels in two silicate glasses failed against redox potentials in melts: under 80% of pairs were in order, and changes were worse than predicting none. A melt compensates each charge and these cells don't, and the errors follow the defect's charge, by about 1 eV for each unit.", "definitions": "A level is the Fermi level at which two relaxed charges are equal in energy, whatever barrier lies between them. A vertical level keeps the atoms of its first charge, and has no attraction between electron and hole. Each method's edges are its own highest filled and lowest empty levels of the same cell with nothing added. They can be tail states, and they and the film's own traps can lie on the miscoordinated atoms that a fast quench leaves. U is the level at which a charge gains an electron less that at which it loses one. A carrier counts as spread if under about half of it lies in a sphere of 15 atoms' volume. So small a cell can't hold a shallow, hydrogen-like state. A state with no unpaired electron is spin-restricted. Each method has its own state of each charge, which is the lowest that it found, except that one with a spread carrier has to be 0.7 eV lower to count. Charges that weren't tried can be lower, as the film itself can trap further carriers. A bond is any contact within 0.45 Å of the covalent radii's sum that no third atom bridges at over 80°. An atom's spin or share is that in its Voronoi cell.", "charges_tried": ["+2", "+1", "0"], "site": "3 of 6", "the_host_cells_atoms_by_number_of_bonds_in_r2scan": {"Al": {"4": 6, "5": 11, "6": 3}, "O": {"2": 1, "3": 41, "4": 27, "5": 1}, "Zr": {"6": 5, "7": 9, "8": 6}}, "structure_before_relaxing_made_from_the_r2scan_host": {"lattice_angstrom": [[10.714, -0.112, -0.117], [-0.111, 10.955, 0.181], [-0.117, 0.184, 10.579]], "positions_angstrom": {"Al1": [8.22, 5.97, 4.53], "Al2": [-0.12, 9.54, 8.45], "Al3": [1.67, 11.92, 8.99], "Al4": [3.03, 5.37, 9.95], "Al5": [2.36, 6.04, 5.57], "Al6": [3.88, 1.42, 3.73], "Al7": [2.24, 8.37, 7.06], "Al8": [3.09, 9.42, 4.25], "Al9": [5.32, 5.04, 1.35], "Al10": [0.44, 10.5, 5.94], "Al11": [8.19, 6.18, 1.5], "Al12": [6.21, 10.92, 4.42], "Al13": [10.07, 7.25, 6.2], "Al14": [9.05, 4.87, 7.51], "Al15": [2.43, 8.72, 9.98], "Al16": [0.48, 9.7, 2.77], "Al17": [6.4, 0.67, 9.99], "Al18": [9.58, 0.92, 4.0], "Al19": [8.04, 8.99, 10.18], "Al20": [10.27, 1.46, 7.39], "O21": [3.46, 7.43, 6.14], "O22": [1.35, 4.75, 6.34], "O23": [5.18, 2.95, 7.46], "O24": [4.55, 4.38, 10.53], "O25": [7.58, 3.0, 1.59], "O26": [10.49, 10.19, 4.18], "O27": [0.03, 1.33, 9.42], "O28": [7.52, 8.66, 8.51], "O29": [3.18, 10.85, 3.2], "O30": [9.52, 5.05, 0.88], "O31": [9.71, 9.64, 9.77], "O32": [1.08, 7.31, 6.11], "O33": [3.54, 7.08, 9.63], "O34": [7.69, 10.77, 10.78], "O35": [8.66, 0.64, 7.5], "O36": [5.28, 4.23, 2.88], "O37": [8.04, 10.95, 4.48], "O38": [4.25, 8.09, 3.63], "O39": [9.62, 4.55, 9.16], "O40": [3.62, 9.01, 1.01], "O41": [9.45, 2.41, 0.06], "O42": [1.24, 5.3, 9.75], "O43": [9.86, 9.13, 6.68], "O44": [9.32, 5.28, 5.77], "O45": [4.66, 10.03, 5.07], "O46": [3.22, 2.28, 2.34], "O47": [9.79, 1.19, 2.27], "O48": [10.56, 1.17, 5.52], "O49": [6.85, 3.41, 5.56], "O50": [5.54, 9.14, 7.09], "O51": [0.85, 3.25, 1.36], "O52": [8.86, 7.26, 0.18], "O53": [2.43, 5.87, 3.78], "O54": [8.99, 2.66, 4.07], "O55": [9.31, 3.02, 7.04], "O56": [4.94, 0.8, 0.14], "O57": [1.74, 8.62, 3.27], "O58": [7.41, 7.53, 2.46], "O59": [2.77, 5.2, 1.28], "O60": [2.07, 10.51, 10.01], "O61": [8.18, 5.06, 3.06], "O62": [6.55, 6.13, 5.12], "O63": [6.73, 2.38, 9.48], "O64": [6.9, 5.35, 0.56], "O65": [1.14, 8.31, 8.6], "O66": [1.11, 2.54, 7.71], "O67": [3.78, 1.5, 5.49], "O68": [9.22, 7.45, 4.58], "O69": [6.28, -2.27, 10.36], "O70": [6.42, 0.61, 5.99], "O71": [7.17, 8.8, 5.33], "O72": [0.19, 4.42, 3.54], "O73": [3.35, 1.3, 7.99], "O74": [9.58, 9.36, 1.94], "O75": [1.88, 2.93, 4.71], "O76": [3.47, 9.21, 8.28], "O77": [1.38, 7.54, 0.54], "O78": [9.65, 6.64, 7.86], "O79": [4.77, 6.65, 1.66], "O80": [1.06, -0.05, 1.41], "O81": [2.39, 2.13, 10.19], "O82": [5.61, 6.62, 7.51], "O83": [6.43, 9.87, 2.97], "O84": [0.66, 10.96, 7.73], "O85": [7.36, 4.45, 8.02], "O86": [3.86, 4.81, 5.86], "O87": [3.2, 4.16, 8.53], "O88": [5.94, 11.2, 8.5], "O89": [2.13, 9.81, 5.86], "O90": [5.67, 1.46, 3.52], "Zr91": [3.04, 0.32, 0.98], "Zr92": [10.71, 3.5, 5.26], "Zr93": [9.77, 0.45, 11.0], "Zr94": [5.72, 4.83, 6.61], "Zr95": [4.5, 0.0, 6.83], "Zr96": [7.2, 2.18, 7.24], "Zr97": [2.76, 7.1, 2.16], "Zr98": [7.54, 9.91, 7.02], "Zr99": [5.23, 8.06, 8.8], "Zr100": [9.63, 3.32, 2.13], "Zr101": [2.14, 3.94, 2.8], "Zr102": [8.36, 9.04, 3.54], "Zr103": [10.45, 6.58, 9.86], "Zr104": [5.53, 8.5, 1.83], "Zr105": [5.37, 7.84, 5.46], "Zr106": [7.83, 4.01, 10.19], "Zr107": [4.36, 2.7, 9.4], "Zr108": [0.49, 3.38, 9.95], "Zr109": [6.79, 3.18, 3.46], "Zr110": [2.87, 3.12, 6.61]}}, "gap_in_hse06_ev": 5.06, "gap_in_r2scan_ev": 3.94, "levels": [{"charges": "+2/+1", "above_valence_edge_in_hse06_ev": 1.36, "below_conduction_edge_in_hse06_ev": 3.71, "above_valence_edge_in_r2scan_ev": 0.29}, {"charges": "+1/0", "above_valence_edge_in_hse06_ev": 1.06, "below_conduction_edge_in_hse06_ev": 4.01, "above_valence_edge_in_r2scan_ev": 0.33}, {"charges": "+2/0", "above_valence_edge_in_hse06_ev": 1.21, "below_conduction_edge_in_hse06_ev": 3.86, "above_valence_edge_in_r2scan_ev": 0.31}], "vertical_levels": [{"from_charge": "+1", "to_charge": "0", "above_valence_edge_in_hse06_ev": 2.96, "below_conduction_edge_in_hse06_ev": 2.1}], "u_by_charge_in_hse06_ev": {"+1": -0.3}, "states_in_hse06": [{"charge": "+2", "unpaired_electrons": 0, "carriers": "bound", "lowest_of_the_charges_tried_at_fermi_levels": "below 1.21 eV", "correction_included_in_hse06_ev": 0.44, "new_bonds_between_anions": ["O22–O75 at 1.46 Å"], "trapped_pairs": [{"what": "two holes, in a new bond", "mainly_on": [{"atom": "O22", "bonds": "O at 1.46, Al at 1.91, Zr at 2.16 Å"}, {"atom": "O75", "bonds": "O at 1.46, Zr at 2.11, Zr at 2.18, Zr at 2.50 Å"}]}], "unpaired_electrons_tried_in_either_method": [0], "starts": {"HSE06": 2, "r²SCAN": 11}, "largest_force_ev_per_angstrom": 0.019, "relaxed_positions_of_atoms_that_moved_over_0.15_angstrom": {"Al5": [2.48, 6.09, 5.48], "O22": [1.38, 4.6, 5.95], "O32": [1.13, 7.13, 6.2], "O44": [9.22, 5.14, 5.76], "O46": [3.08, 2.47, 2.8], "O67": [3.63, 1.5, 5.55], "O72": [0.13, 4.27, 3.55], "O75": [1.77, 3.45, 5.14], "O87": [3.12, 4.09, 8.64], "Zr91": [3.04, 0.12, 0.92], "Zr92": [10.32, 3.42, 5.24], "Zr101": [2.06, 4.09, 2.74], "Zr110": [2.97, 3.09, 6.84]}}, {"charge": "+1", "unpaired_electrons": 1, "carriers": "bound", "correction_included_in_hse06_ev": 0.1, "atoms_with_most_spin": [{"atom": "O75", "spin": 0.5, "bonds": "Zr at 2.10, Zr at 2.14, Zr at 2.31 Å"}, {"atom": "O22", "spin": 0.49, "bonds": "Al at 1.84, Zr at 2.09, Zr at 2.28 Å"}], "other_minima": [{"uncorrected_energy_over_this_in_hse06_ev": 0.51, "unpaired_electrons": 1}, {"uncorrected_energy_over_this_in_hse06_ev": 0.55, "unpaired_electrons": 1}], "unpaired_electrons_tried_in_either_method": [1], "starts": {"HSE06": 6, "r²SCAN": 8}, "largest_force_ev_per_angstrom": 0.02, "relaxed_positions_of_atoms_that_moved_over_0.15_angstrom": {"O22": [1.36, 4.71, 6.2], "O46": [3.15, 2.35, 2.54], "O75": [1.85, 3.13, 4.9], "Zr92": [10.53, 3.46, 5.25]}}, {"charge": "0", "unpaired_electrons": 0, "lowest_of_the_charges_tried_at_fermi_levels": "above 1.21 eV", "unpaired_electrons_tried_in_either_method": [0], "starts": {"HSE06": 2, "r²SCAN": 3}, "largest_force_ev_per_angstrom": 0.031}]}